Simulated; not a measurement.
{"formula": "Mn3Al2Si3O12", "space_group": "Ia-3d", "property": "relaxed structure and ground state", "method": {"name": "PBEsol", "program": "dft", "in_general": "The crystal is relaxed with density functional theory in a plane-wave PAW code, using PBEsol, a GGA functional, with spin. DFT starts from a learned potential's guess (PET-MAD or PET-OMat) where that lies near the starting structure, and from the starting structure too where the guess goes far. A few collinear magnetic orders are tried wherever a moment survives, and the relaxation keeps the starting symmetry unless such an order lowers it. All this is at 0 K, for perfectly ordered crystals, without zero-point energy, spin–orbit coupling, a Hubbard U or long-range dispersion forces."}, "caution": "Some of these results are doubtful; see the notes after them.", "structure": {"cell": {"a": 11.602}, "sites": [["Mn", "24c", 0.125, 0, 0.25], ["Al", "16a", 0, 0, 0], ["Si", "24d", 0.375, 0, 0.25], ["O", "96h", 0.0343, 0.0485, 0.6522]], "relaxed_in": "PBEsol", "starting_structure": "a measured one from the Crystallography Open Database", "before_relaxation": {"space_group": "Ia-3d", "cell": {"a": 11.615}, "sites": [["Mn", "24c", 0.125, 0, 0.25], ["Al", "16a", 0, 0, 0], ["Si", "24d", 0.375, 0, 0.25], ["O", "96h", 0.0348, 0.0479, 0.6523]]}}, "values": {"volume_Å3_per_atom": 9.76, "density_g_per_cm3": 4.21, "formation_energy_eV_per_atom": -2.437, "band_gap_eV": 2.39, "least_direct_gap_eV": 2.39, "magnetic_order": "antiferromagnetic", "net_spin_moment_μB_per_formula_unit": 0.0, "largest_atomic_spin_moment_μB": 4.22}, "measured": ["Measured at 298 K: a = 11.615 Å (Rodehorst et al., American Mineralogist 87, 542, 2002; COD 9002692). The relaxed volume is 0.3% smaller. In the measured cell, the relaxed fractional coordinates put every atom within 0.01 Å of its measured place."], "notes_on_the_results": {"notes": ["Relaxed Mn₃Al₂Si₃O₁₂: space group Ia-3d, 80 atoms in the primitive cell, 9.76 Å³ per atom, 4.21 g/cm³", "Neighbours: Mn has 8 O (4 at 2.24 and 4 at 2.39 Å). Al has 6 O at 1.90 Å [AlO₆ octahedron]. Si has 4 O at 1.65 Å [SiO₄ tetrahedron, angles 101 to 114°]. O has 1 Si at 1.65 Å, 1 Al at 1.90 Å (Si–O–Al 132°) and 2 Mn at 2.24 and 2.39 Å. The shortest Mn–Si distance is 2.90 Å, Mn–Al 3.24 Å, Al–Si 3.24 Å, Mn–Mn 3.55 Å and Si–Si 3.55 Å.", "Formation energy: −2.437 eV per atom, from α-Mn (space group I-43m, taken as ferrimagnetic, unlike the real metal), fcc Al (space group Fm-3m), Si (space group Fd-3m) and O₂ molecules.", "Magnetism: antiferromagnetic, with no net moment. Spins are opposed in 2/3 of the Mn–Mn pairs at 3.55 Å. The moments within atomic spheres, whose radii are about 0.4 of each atom's shortest bond and so grow with it, are Mn ±4.21; O ±0.05 and 0.00 μB.", "This is the lowest state found from 21 collinear starts. On the structure relaxed from parallel spins, rougher runs with fewer k-points give the states these energies in meV per Mn, by the share of Mn–Mn pairs that are opposed: this order (2/3 at 3.55 Å, 1/3 at 5.43 Å, 2/3 at 5.80 Å and 2/3 at 6.49 Å), −16.3; 2/3 at 3.55 Å, 1/3 at 5.43 Å, all at 5.80 Å and half at 6.49 Å, −16.3; 2/3 at 3.55 Å, 5/12 at 5.43 Å, 2/3 at 5.80 Å and half at 6.49 Å, −15.3; 2/3 at 3.55 Å, 1/3 at 5.43 Å, 2/3 at 5.80 Å and 1/3 at 6.49 Å, −15.2; parallel, 0. With the full k-points, and relaxed only where that promised a gain, this state lies 16.3 meV per Mn below parallel spins. Relaxing this order promised next to no gain, so its structure is the one to which the parallel start relaxed. The list leaves out further states, from −14.6 up.", "By our own fit to the orders' energies, the Mn–Mn pairs at 3.55 Å favour opposed spins, yet this order has 1/3 of them parallel. So a non-collinear order, which this search leaves out, is likely to be lower.", "Band gap (PBEsol): 2.39 eV, direct, at N."]}, "run_times": {"this_calculation": ["The learned potential PET-OMat, first guess at the structure, which DFT may not use (80 atoms): 19 s on 4 vCPUs (Intel Xeon).", "PBEsol single point, 12 runs (spin-polarised): from 10 s (80 atoms, 3×3×3 k-mesh) to 58 s (80 atoms, 4×4×4 k-mesh) on 16 vCPUs, summing to 5.2 min.", "PBEsol single point, 14 runs (80 atoms, 2×2×2 k-mesh, spin-polarised, light settings): 23 to 35 s each on 4 vCPUs (AMD EPYC), summing to 7.0 min.", "PBEsol relaxation (80 atoms, 3×3×3 k-mesh, spin-polarised, 6 steps): 22 s on 16 vCPUs (AMD EPYC).", "PBEsol single point with band energies, 2 runs (80 atoms, 4×4×4 k-mesh, spin-polarised): 75 s (bands at 14 k-points) and 1.9 min (bands at 25 k-points) on 16 vCPUs.", "Together these used 2.8 vCPU-hours."]}}